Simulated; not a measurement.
{"material": "amorphous SiO₂/largely crystalline HfO₂ with an oxide layer of 75% Ta and 25% Pm", "family": "dipole layers between amorphous silica and largely crystalline hafnia", "design": {"dopant": "Pm", "codopant": "Ta", "share": 75}, "added_cations_1e14_per_cm2": {"Pm": 1.81, "Ta": 5.44}, "method": "Learned potentials made this structure. NEP89 quenched the two films, and PET-MAD relaxed them, and then, with every mass set to 25 u, melted the middle of the stack at 5000 K, held it at 3200 K for 4.5 ps, cooled it to 1400 K in 9 ps and then to 100 K, and relaxed it. r²SCAN in our DFT code at 500 eV (PAW, Γ point, dipole correction) then relaxed it for up to 12 steps, towards 0.12 eV/Å. Atoms tagged 0 stayed where the potentials put them, and those tagged 2 moved as one body. The undoped stacks' and crystalline oxides' values were calculated beforehand in our DFT code, with the same PAW files. A threshold shift is the vacuum step of a blank, which is the same stack with a layer of HfO₂, less this stack's. The learned potential is poor for open 4f shells, so it melted La in place of Pm, and only the DFT relaxation tells the two apart. There Pm is trivalent, with its 4f electrons held in the core, so their levels are left out of the gap.", "check_against_measurements": "This method missed its check: for six elements, differences between mean shifts were 0.32 V off, where 0.25 was allowed and predicting no change gives 0.44. That supports a large change's direction, and not its size. The other quantities are unchecked. No measured shift was compared for Pm.", "limits": "There is no silicon channel, gate metal or fixed charge, and the layer was put at the interface by hand. The potentials have no explicit long-range electrostatics. PET-MAD's energies favour large dipoles more than r²SCAN's do, so it probably exaggerates differences between layers. The slab's free faces can set its gap. The melt's height is fixed by an assumed volume for each oxide, which the added thickness mostly repeats.", "note": "This is one small glass. Its step scatters from glass to glass by 0.6 to 1.2 V, depending on the layer, so only the mean of many is a prediction. A state's shares are as our DFT code divides it among the atoms, and another division would give other shares.", "caution": "Some of these results are doubtful; see the notes after them.", "zero_of_the_shifts": "The blank only adds HfO₂ to HfO₂, which should shift nothing, yet its vacuum step lies 0.26 ± 0.05 V from that of the stack with no layer, for an unknown cause. So the zero of these shifts is unsure by about that much, and those from the blank were mostly more negative than the measured ones. This layer's mean shift is negative from the blank and positive from the stack with no layer, so the calculation doesn't show which way it moves a threshold.", "threshold_shift_of_all_cells_V": {"mean": -0.23, "standard_error": 0.068, "cells": 128, "mean_from_the_stack_with_no_layer": 0.035}, "r2SCAN": {"vacuum_step_hafnia_less_silica_eV": -1.279, "slab_gap_eV": 3.465, "highest_filled_state_shares": {"O": 0.95, "Si": 0.01, "Hf": 0.02, "Ta": 0.01, "Pm": 0.01}, "lowest_empty_state_shares": {"O": 0.37, "Si": 0.01, "Hf": 0.01, "Ta": 0.6, "Pm": 0.01}, "threshold_shift_V": -0.314, "largest_force_left_eV_per_angstrom": 0.267, "dopants": {"Pm": {"effective_coordination_number": 5.07, "oxygen_bond_angstrom": 2.379, "share_of_its_oxygens_on_Si": 0.27, "share_of_its_oxygens_on_Hf": 0.45}, "Ta": {"effective_coordination_number": 4.7, "oxygen_bond_angstrom": 1.93, "share_of_its_oxygens_on_Si": 0.19, "share_of_its_oxygens_on_Hf": 0.58}}, "Si_O_Si_bridges": 43, "oxygens_on_one_Si": 10, "O_O_bonds": 0}, "structure_from_the_learned_potentials": {"cell_angstrom": [10.5, 10.5, 30.0], "elements": "O O O Si O Si O Si O O O Si Si O Si O Si O O Si O O O Si Si O O O Si Si O Si O Si O Si O Si O Si O O Si O Si O O O O Si O O O O O O O O O O Si O Si O Si O O O O O Si O O O O O Hf O Hf Hf Hf Hf O O O O Hf O O Hf O O Hf O O Hf O O Hf O O O Hf O O O O Hf O Hf Hf O O O Hf O Hf O Hf O Hf O O Hf O O O O O O O O O O Hf Hf O Hf O Hf O O Hf O Ta O O O O O O O O O Pm O O Ta Ta O Ta O Ta Pm Ta O O O O O", "tags": "00010110010111000001011011011100011010101001101101001010110000110101000111112111221121212222221222112111212122122211121211122221211211212212211211111111111111111111111111", "positions_angstrom": [[5.747, 2.725, 7.805], [1.735, 3.892, 5.836], [0.318, 4.396, 7.982], [6.266, 3.083, 9.282], [6.294, 5.914, 7.665], [4.976, 3.949, 11.783], [9.805, 5.428, 10.28], [0.259, 4.372, 6.355], [9.318, 0.576, 5.574], [8.592, 4.568, 16.394], [5.131, 6.697, 5.569], [9.717, 9.667, 11.001], [0.642, 5.02, 9.442], [8.568, 3.757, 11.82], [8.843, 1.992, 6.234], [10.344, 5.91, 5.952], [7.461, 5.685, 8.767], [9.013, 8.357, 6.214], [1.593, 8.544, 7.938], [6.57, 9.118, 11.164], [6.5, 4.325, 5.614], [5.678, 8.92, 9.834], [8.965, 3.014, 14.308], [5.953, 2.95, 6.216], [1.537, 8.016, 9.468], [6.325, 7.851, 12.154], [3.918, 0.04, 8.801], [1.5, 6.386, 9.383], [7.546, 5.414, 17.336], [4.228, 8.954, 9.144], [9.634, 3.344, 5.745], [9.035, 6.769, 6.416], [1.346, 0.962, 8.607], [9.424, 5.13, 11.816], [5.629, 2.585, 12.422], [6.416, 5.857, 6.035], [0.287, 8.613, 10.316], [2.049, 9.017, 6.456], [6.721, 1.79, 10.146], [10.226, 0.905, 8.638], [7.077, 6.384, 10.163], [4.352, 7.884, 7.908], [3.193, 3.701, 6.564], [1.362, 3.889, 10.422], [6.885, 6.392, 11.776], [0.735, 9.336, 5.598], [2.987, 8.448, 10.092], [5.848, 5.24, 12.257], [9.304, 1.963, 7.804], [6.56, 1.436, 11.731], [8.743, 6.346, 7.989], [9.842, 10.011, 7.911], [8.091, 6.962, 17.401], [4.4, 3.028, 5.651], [8.155, 9.216, 10.806], [3.531, 5.275, 7.045], [5.09, 3.813, 10.16], [3.425, 4.045, 12.261], [7.236, 1.981, 5.899], [2.794, 10.474, 6.563], [9.833, 9.723, 6.311], [7.792, 6.409, 5.461], [9.034, 2.532, 12.779], [0.064, 2.211, 12.366], [3.943, 6.858, 6.671], [9.849, 0.612, 10.206], [7.516, 4.09, 9.084], [10.035, 9.662, 12.611], [2.828, 7.73, 5.858], [3.059, 2.506, 7.686], [2.815, 0.906, 7.916], [5.982, 10.445, 11.892], [9.571, 2.066, 17.247], [3.281, 9.327, 15.81], [7.959, 0.514, 15.607], [1.997, 4.706, 16.622], [0.544, 5.651, 24.109], [4.14, 1.849, 18.245], [8.053, 2.403, 16.01], [0.762, 10.202, 20.666], [2.295, 8.316, 23.004], [7.543, 5.652, 24.109], [0.835, 3.877, 18.903], [9.069, 3.761, 20.935], [7.544, 6.904, 22.525], [3.803, 9.513, 18.503], [9.293, 8.315, 23.007], [5.872, 8.042, 16.066], [7.541, 4.18, 22.721], [5.79, 3.064, 23.011], [0.542, 9.43, 22.721], [9.292, 4.504, 24.536], [7.544, 0.4, 24.115], [7.541, 1.653, 22.533], [5.764, 0.009, 16.905], [0.543, 0.399, 24.115], [5.798, 9.752, 24.536], [2.293, 4.502, 24.538], [7.415, 9.255, 16.456], [0.437, 9.384, 18.833], [7.546, 9.433, 22.718], [2.666, 3.348, 20.932], [7.621, 5.343, 20.761], [0.332, 7.546, 14.561], [5.788, 1.696, 24.487], [7.757, 4.535, 18.806], [2.291, 6.944, 24.476], [9.504, 3.003, 19.188], [5.793, 6.947, 24.479], [4.042, 5.652, 24.107], [0.153, 0.332, 17.398], [4.04, 4.178, 22.719], [9.291, 9.751, 24.539], [9.294, 1.694, 24.487], [1.926, 5.674, 18.402], [8.832, 6.743, 20.146], [6.031, 2.351, 19.095], [2.29, 1.692, 24.49], [9.434, 7.871, 18.657], [5.79, 4.506, 24.533], [4.049, 9.784, 20.44], [2.564, 0.749, 20.332], [5.856, 8.823, 20.898], [2.291, 3.061, 23.014], [0.543, 6.903, 22.524], [4.043, 6.904, 22.524], [2.295, 9.75, 24.534], [6.018, 5.394, 16.889], [9.295, 6.945, 24.481], [2.661, 6.072, 20.286], [0.313, 6.639, 17.832], [0.543, 1.652, 22.532], [0.265, 1.397, 19.446], [2.258, 8.835, 20.947], [9.291, 3.064, 23.013], [2.332, 2.402, 19.2], [4.04, 1.653, 22.532], [5.796, 8.316, 23.005], [3.677, 1.598, 15.421], [4.045, 0.399, 24.114], [4.048, 9.432, 22.72], [5.729, 3.39, 20.791], [7.404, 10.134, 20.372], [0.543, 4.179, 22.722], [9.912, 9.101, 14.486], [5.679, 5.869, 20.515], [8.395, 6.228, 12.421], [7.89, 1.583, 19.472], [3.875, 6.189, 14.927], [2.446, 1.564, 12.782], [3.757, 4.235, 18.83], [5.589, 0.658, 20.083], [1.964, 1.07, 17.327], [8.184, 8.559, 14.611], [4.279, 4.168, 16.256], [1.518, 3.292, 14.404], [9.658, 9.21, 16.596], [2.032, 1.511, 14.567], [1.591, 3.396, 12.259], [7.993, 1.346, 12.479], [4.102, 7.58, 16.067], [9.304, 9.476, 20.888], [4.037, 4.908, 20.639], [0.162, 5.329, 15.407], [3.969, 0.212, 17.062], [0.302, 4.915, 12.712], [3.441, 6.806, 17.613], [6.409, 2.742, 17.073], [0.61, 0.293, 15.118], [7.832, 9.341, 18.574]]}, "structure_after_r2SCAN": {"cell_angstrom": [10.5, 10.5, 30.0], "elements": "O O O Si O Si O Si O O O Si Si O Si O Si O O Si O O O Si Si O O O Si Si O Si O Si O Si O Si O Si O O Si O Si O O O O Si O O O O O O O O O O Si O Si O Si O O O O O Si O O O O O Hf O Hf Hf Hf Hf O O O O Hf O O Hf O O Hf O O Hf O O Hf O O O Hf O O O O Hf O Hf Hf O O O Hf O Hf O Hf O Hf O O Hf O O O O O O O O O O Hf Hf O Hf O Hf O O Hf O Ta O O O O O O O O O Pm O O Ta Ta O Ta O Ta Pm Ta O O O O O", "tags": "00010110010111000001011011011100011010101001101101001010110000110101000111112111221121212222221222112111212122122211121211122221211211212212211211111111111111111111111111", "positions_angstrom": [[5.747, 2.725, 7.805], [1.735, 3.892, 5.836], [0.318, 4.396, 7.982], [6.263, 3.093, 9.276], [6.294, 5.914, 7.665], [4.99, 3.988, 11.754], [9.884, 5.575, 10.247], [0.259, 4.372, 6.355], [9.318, 0.576, 5.574], [8.824, 5.242, 15.997], [5.131, 6.697, 5.569], [9.752, 9.671, 10.929], [0.687, 5.041, 9.427], [8.666, 3.805, 11.588], [8.843, 1.992, 6.234], [10.344, 5.91, 5.952], [7.461, 5.685, 8.767], [9.013, 8.357, 6.214], [1.593, 8.544, 7.938], [6.594, 9.123, 11.171], [6.5, 4.325, 5.614], [5.692, 8.936, 9.841], [8.849, 3.24, 14.064], [5.953, 2.95, 6.216], [1.568, 7.999, 9.455], [6.343, 7.853, 12.152], [3.918, 0.04, 8.801], [1.593, 6.377, 9.328], [7.815, 6.091, 16.988], [4.242, 8.958, 9.146], [9.634, 3.344, 5.745], [9.035, 6.769, 6.416], [1.346, 0.962, 8.607], [9.485, 5.197, 11.758], [5.612, 2.599, 12.374], [6.416, 5.857, 6.035], [0.282, 8.587, 10.247], [2.049, 9.017, 6.456], [6.689, 1.779, 10.114], [10.226, 0.905, 8.638], [7.078, 6.392, 10.157], [4.352, 7.884, 7.908], [3.193, 3.701, 6.564], [1.375, 3.907, 10.399], [6.918, 6.399, 11.772], [0.735, 9.336, 5.598], [3.002, 8.455, 10.095], [5.915, 5.226, 12.283], [9.304, 1.963, 7.804], [6.551, 1.45, 11.704], [8.743, 6.346, 7.989], [9.842, 10.011, 7.911], [8.321, 7.646, 17.122], [4.4, 3.028, 5.651], [8.184, 9.214, 10.833], [3.531, 5.275, 7.045], [5.102, 3.857, 10.134], [3.464, 4.196, 12.231], [7.236, 1.981, 5.899], [2.794, 10.474, 6.563], [9.833, 9.723, 6.311], [7.792, 6.409, 5.461], [9.052, 2.609, 12.603], [0.095, 2.26, 12.333], [3.943, 6.858, 6.671], [9.83, 0.631, 10.182], [7.516, 4.09, 9.084], [10.23, 9.779, 12.472], [2.828, 7.73, 5.858], [3.059, 2.506, 7.686], [2.815, 0.906, 7.916], [6.008, 10.45, 11.906], [10.136, 3.058, 16.878], [3.6, 10.324, 15.287], [8.769, 1.099, 16.056], [2.43, 5.306, 16.309], [0.929, 6.485, 23.747], [4.443, 2.586, 17.92], [8.367, 3.05, 15.931], [1.125, 10.929, 20.271], [2.68, 9.149, 22.642], [7.928, 6.486, 23.747], [1.23, 4.623, 18.637], [9.433, 4.519, 20.588], [7.93, 7.738, 22.163], [4.229, 10.289, 18.089], [9.678, 9.149, 22.645], [5.998, 8.746, 15.912], [7.927, 5.014, 22.359], [6.175, 3.898, 22.649], [0.928, 10.264, 22.359], [9.677, 5.338, 24.174], [7.93, 1.233, 23.753], [7.926, 2.487, 22.171], [6.239, 0.754, 16.434], [0.928, 1.232, 23.753], [6.183, 10.586, 24.174], [2.678, 5.336, 24.176], [7.722, 9.735, 16.3], [0.726, 10.114, 18.464], [7.931, 10.267, 22.356], [3.09, 4.104, 20.545], [7.971, 6.083, 20.403], [0.495, 7.722, 14.421], [6.173, 2.53, 24.125], [8.081, 5.222, 18.447], [2.676, 7.778, 24.114], [9.926, 3.735, 18.87], [6.178, 7.781, 24.116], [4.427, 6.485, 23.745], [0.232, 0.956, 16.941], [4.425, 5.012, 22.356], [9.676, 10.584, 24.177], [9.68, 2.528, 24.125], [2.291, 6.37, 18.023], [9.229, 7.421, 19.823], [6.399, 3.127, 18.795], [2.676, 2.526, 24.127], [9.849, 8.497, 18.296], [6.176, 5.34, 24.171], [4.42, 10.523, 20.056], [2.94, 1.478, 19.974], [6.226, 9.602, 20.543], [2.676, 3.895, 22.652], [0.928, 7.737, 22.161], [4.428, 7.738, 22.161], [2.681, 10.583, 24.172], [6.288, 6.084, 16.572], [9.681, 7.779, 24.119], [3.031, 6.826, 19.899], [0.564, 7.124, 17.519], [0.928, 2.485, 22.17], [0.641, 2.143, 19.135], [2.644, 9.58, 20.56], [9.676, 3.898, 22.65], [2.659, 3.13, 18.881], [4.425, 2.486, 22.169], [6.181, 9.149, 22.642], [4.113, 2.423, 15.197], [4.43, 1.233, 23.752], [4.433, 10.265, 22.358], [6.142, 4.198, 20.459], [7.785, 10.881, 20.056], [0.928, 5.012, 22.359], [10.217, 9.365, 14.348], [6.052, 6.669, 20.107], [8.426, 6.244, 12.4], [8.264, 2.318, 19.023], [4.149, 6.923, 14.613], [2.569, 1.73, 12.742], [4.18, 5.027, 18.429], [5.962, 1.425, 19.72], [2.144, 1.725, 16.757], [8.373, 9.224, 14.445], [4.634, 4.843, 15.891], [1.623, 3.444, 14.326], [9.99, 9.513, 16.397], [2.421, 1.734, 14.624], [1.647, 3.409, 12.252], [8.01, 1.405, 12.402], [4.239, 8.41, 15.63], [9.679, 10.245, 20.586], [4.431, 5.694, 20.24], [0.496, 5.554, 15.158], [4.475, 1.028, 16.704], [0.331, 4.994, 12.692], [3.482, 7.776, 17.172], [6.63, 3.455, 16.767], [0.84, 0.519, 14.878], [8.176, 9.963, 18.349]]}, "notes_on_the_results": {"known_limit": "Where our DFT code holds a lanthanide's 4f shell in the core, it uses pslibrary's PAW files with an added f projector. That projector was set by agreement with VASP, so a repeat in VASP isn't wholly independent. "}, "run_times": ["melt and quench of 2 cells with the learned potential PET-MAD, 64 runs (170 atoms): 2,063 to 6,745 s each on 4 vCPUs (AMD EPYC, Intel Xeon).", "r²SCAN relaxation in our DFT code, 128 runs (170 atoms): 132 to 729 s each on 16 vCPUs (AMD EPYC, Intel Xeon).", "HSE06 single point in our DFT code, 4 runs (170 atoms): 686 to 1,830 s each on 16 vCPUs (AMD EPYC, Intel Xeon)."]}